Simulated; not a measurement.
{"formula": "La6SbAs2Te3", "space_group": "C2/m", "property": "relaxed structure and formation energy", "method": {"name": "r²SCAN+rVV10", "program": "dft"}, "notes": ["A learned potential took the relaxation's first steps, and DFT finished it. No distortion of lower symmetry was looked for, except any that an order of spins or orbitals brings, so the crystal may be unstable against one.", "The values with spin–orbit coupling rest on a further run, with no atom moved. All the others leave it out.", "The hull is built from a list of measured and predicted phases of these elements, in the same method. Most of those were relaxed by a learned potential and then loosely by DFT, which in a few left the potential's cell as it was.", "The states at the Fermi level are averaged over about 0.1 eV.", "A label such as La1 counts that element's sites, in the structure's order.", "The formation energy is relative to double hcp La, rhombohedral Sb, grey As and trigonal Te.", "Our list of phases has no other structure of this formula, so none was compared."], "structure": {"cell": {"a": 19.739, "b": 4.484, "c": 9.078, "beta": 104.12}, "sites": [["La", "4i", 0.1672, 0, 0.1048], ["La", "4i", 0.1731, 0, 0.5694], ["La", "4i", 0.4912, 0, 0.7489], ["Sb", "2a", 0, 0, 0], ["As", "4i", 0.332, 0, 0.665], ["Te", "2c", 0, 0, 0.5], ["Te", "4i", 0.3362, 0, 0.1666]], "relaxed_in": "r²SCAN+rVV10", "before_relaxation": {"source": "a calculated one from the Alexandria database", "space_group": "C2/m", "cell": {"a": 19.796, "b": 4.496, "c": 9.098, "beta": 104.13}, "sites": [["La", "4i", 0.1674, 0, 0.1038], ["La", "4i", 0.1731, 0, 0.5691], ["La", "4i", 0.4914, 0, 0.749], ["Sb", "2a", 0, 0, 0], ["As", "4i", 0.3321, 0, 0.6654], ["Te", "2c", 0, 0, 0.5], ["Te", "4i", 0.3362, 0, 0.1675]]}}, "values": {"formation_energy_eV_per_atom": -1.838, "energy_above_hull_meV_per_atom": 8, "cohesive_energy_eV_per_atom": 5.32, "band_gap_eV": 0.0, "states_at_fermi_level_per_eV_per_atom": 0.42, "unenhanced_sommerfeld_coefficient_mJ_per_K2_per_mol_of_atoms": 0.99, "density_g_per_cm3": 6.34, "volume_Å3_per_atom": 32.47, "magnetic_order": "none", "formation_energy_with_spin_orbit_eV_per_atom": -1.836, "band_gap_with_spin_orbit_eV": 0.0, "states_at_fermi_level_with_spin_orbit_per_eV_per_atom": 0.42, "dimensions_of_bonding": 3, "is_polar": false, "nearest_neighbours_Å": {"La–As": 3.04, "La–Sb": 3.17, "La–Te": 3.22}, "neighbours": {"La1": "2 As at 3.06 Å, 1 Sb at 3.20 Å and 3 Te (1 at 3.24 and 2 at 3.32 Å)", "La2": "3 As (1 at 3.04 and 2 at 3.08 Å) and 3 Te at 3.32 Å [LaAs₃Te₃ octahedron, angles 84 to 94°]", "La3": "1 As at 3.05 Å, 2 Sb at 3.17 Å and 3 Te (2 at 3.22 and 1 at 3.30 Å) [LaAsTe₃, with angles of 86, 88, 93 and 179°]", "Sb": "6 La (4 at 3.17 and 2 at 3.20 Å) [octahedron, angles 85 to 95°]", "As": "6 La at 3.04 to 3.08 Å", "Te1": "6 La (4 at 3.22 and 2 at 3.32 Å)", "Te2": "6 La (1 at 3.24, 1 at 3.30 and 4 at 3.32 Å)"}, "lowest_mixture_of_other_formulas": [{"formula": "La2AsTe", "space_group": "R-3m", "share_of_atoms": 0.667, "formation_energy_eV_per_atom": -1.906, "structure_is_from": "Alexandria"}, {"formula": "La2SbTe", "space_group": "R-3m", "share_of_atoms": 0.333, "formation_energy_eV_per_atom": -1.725, "structure_is_by_analogy": true}], "energy_above_that_mixture_meV_per_atom": 8}, "notes_on_the_results": {"notes": ["Through its 2 As and 3 Te, La1 shares edges with 8 La, and corners with 9 La (La–As/Te–La 90 to 178°). Through its 3 As and 3 Te, La2 shares edges with 12 La, and corners with 6 La (La–As/Te–La 176 to 180°). Through its 1 As and 3 Te, La3 shares edges with 5 La, and corners with 10 La (La–As/Te–La 88 to 180°). That count leaves out Sb.", "No lower state came from starting with parallel spins. The first, coarse run had moments, which died in the relaxation."], "on_the_method": {"known_error": "On compounds with a large volume per atom in our tests, it missed measured formation enthalpies by 0.06 eV per atom and volumes by 1.7% on average. Its competing phases and elements may have used any of our builds. Put on one zero, their energies agreed within 0.13 meV per atom in nine of ten, but about one magnetic run in fifty ended in another state."}}, "run_times": {"relaxation_and_ground_state": ["The learned potential PET-MAD, first guess at the structure, which DFT may not use (12 atoms): 11 s on 4 vCPUs (Intel Xeon).", "r²SCAN+rVV10 single point (12 atoms, 24 k-points, spin-polarised): 38 s on 4 vCPUs (Intel Xeon).", "r²SCAN+rVV10 single point, 4 runs (12 atoms): from 11 s (96 k-points, spin-polarised, light settings) to 40 s (270 k-points) on 16 vCPUs, summing to 78 s.", "r²SCAN+rVV10 relaxation, 2 runs (12 atoms, 108 k-points, spin-polarised, 4 steps): 22 to 23 s each on 16 vCPUs (AMD EPYC).", "r²SCAN+rVV10 single point with band energies (12 atoms, 135 k-points, bands at 196 k-points): 18 s on 16 vCPUs (AMD EPYC).", "r²SCAN+rVV10 single point with density of states (12 atoms, 80 k-points, 640-point k-mesh for the density of states): 18 s on 16 vCPUs (AMD EPYC).", "r²SCAN+rVV10+SOC single point with density of states (12 atoms, 80 k-points, 640-point k-mesh for the density of states): 73 s on 16 vCPUs (AMD EPYC).", "Together these used 65 vCPU-minutes."]}}